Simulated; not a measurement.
{"formula": "Cu3AlSe4", "space_group": "I-42m", "property": "band gap", "method": {"name": "HSE06, without phonons or spin–orbit coupling", "program": "dft", "known_error": "In our tests HSE06 closed several narrow gaps, of up to 0.3 eV, and an optical one of 0.75 eV. A zero can also be false where the real crystal has a lower symmetry."}, "notes": ["The calculation keeps the crystal's symmetry, so it could miss a gap that needs orbitals or charges to order, or atoms to pair."], "structure": {"cell": {"a": 5.489, "c": 11.127}, "sites": [["Cu", "2a", 0, 0, 0], ["Cu", "4d", 0, 0.5, 0.25], ["Al", "2b", 0, 0, 0.5], ["Se", "8i", 0.2482, 0.2482, 0.1256]], "relaxed_in": "r²SCAN", "starting_structure": "a calculated one from the Alexandria database"}, "values": {"band_gap_eV": 0.0}, "ground_state": {"method": "r²SCAN", "program": "dft", "energy_above_hull_meV_per_atom": 3, "band_gap_eV": 0.0, "magnetic_order": "none"}, "run_times": {"this_property": ["HSE06 single point with band energies (8 atoms, 5×5×5 k-mesh, bands at 7 k-points): 72 s on 16 vCPUs (AMD EPYC).", "HSE06 single point (8 atoms, 5×5×5 k-mesh): 64 s on 16 vCPUs (Intel Xeon).", "Together these used 36 vCPU-minutes."]}}